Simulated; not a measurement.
{"formula": "Y3CBiN", "space_group": "P-3m1", "property": "orbital make-up of the electronic states", "method": {"name": "r²SCAN, with Löwdin's projections of the states", "program": "our DFT code", "known_error": "In our tests on 61 crystals, our DFT code and VASP agreed within 0.05 eV on a centre and 1 point on a share nine times in ten, but another choice of orbitals often changes a share by 10 to 60% of itself, and typically moves a centre by 0.1 eV, or by 0.3 for an early metal's d and 0.7 for a metal's p."}, "notes": ["Our DFT code projects the states on free atoms' orbitals, made orthogonal by Löwdin's method, and our own script averages over energy, so counts and shares are approximate.", "A shell's centre is the mean energy of the middle 80% of its filled states, over all its element's atoms, and its marks are the means around their 10% and 90% points. Its count includes its share of the bonds, so a formally empty shell has one too.", "What a shell has below the lowest energy that is counted, as in the 2s bands of N, O and F, is left out, so its count can be short.", "Energies are from the Fermi level, and states are counted down to −12 eV, or −17 for Bi 6s. A shell may have gaps between its marks, so its centre is a mean and needn't be a level. Weight in a distant band can pull a mark far out, and the centre too.", "Densities of states are of both spins, and are converged to about 5%, except beside narrow peaks and in dips. Those at the Fermi level are averaged over about 0.1 eV, so beside a steep edge they take in its tail.", "The rest of the states lies in shells that aren't named, such as most elements' outer s, or in no orbital, as between the atoms. Most metals' empty p shells aren't projected on, so their neighbours' counts and shares take in part of that weight.", "The d shell of Y is wide enough to take in part of the neighbours' states, so its weight in the filled states and at the Fermi level can be too high.", "These states are calculated without spin–orbit coupling, which would split Bi 6p."], "values": {"filled_shells": {"Y 4d": {"electrons_per_atom": 1.8, "centre_eV": -2.38, "lower_mark_eV": -6.7, "upper_mark_eV": -0.5}, "C 2p": {"electrons_per_atom": 3.3, "centre_eV": -0.91, "lower_mark_eV": -2.1, "upper_mark_eV": -0.3}, "Bi 6s": {"electrons_per_atom": 1.7, "centre_eV": -11.15, "lower_mark_eV": -12.3, "upper_mark_eV": -8.2}, "Bi 6p": {"electrons_per_atom": 3.4, "centre_eV": -2.79, "lower_mark_eV": -4.5, "upper_mark_eV": -0.9}, "N 2p": {"electrons_per_atom": 4.2, "centre_eV": -3.8, "lower_mark_eV": -4.8, "upper_mark_eV": -3.1}}, "states_at_the_fermi_level_per_eV_per_atom": 0.31, "mean_states_per_eV_per_atom_in_ranges_from_the_fermi_level": {"−1.5 to 0 eV": 0.68, "−0.3 to 0 eV": 0.46, "0 to 0.3 eV": 0.24, "0 to 1.5 eV": 0.36}, "shares_at_the_fermi_level_percent": {"Y 4d": 46, "C 2p": 25, "Bi 6p": 23, "N 2p": 2, "Bi 6s": 1, "the rest": 3}, "states_at_the_fermi_level_per_eV_per_atom_of_its_element": {"Y 4d": 0.28, "C 2p": 0.46, "Bi 6s": 0.017, "Bi 6p": 0.43, "N 2p": 0.039}}, "structure": {"cell": {"a": 3.603, "c": 21.348}, "sites": [["Y", "1a", 0, 0, 0], ["Y", "1b", 0, 0, 0.5], ["Y", "2d", "1/3", "2/3", 0.1247], ["Y", "2d", "1/3", "2/3", 0.3715], ["C", "2d", "1/3", "2/3", 0.5746], ["Bi", "2c", 0, 0, 0.2426], ["N", "2d", "1/3", "2/3", 0.9327]], "relaxed_in": "r²SCAN", "starting_structure": "a calculated one from the Open Quantum Materials Database"}, "ground_state": {"method": "r²SCAN", "program": "our DFT code", "energy_above_hull_meV_per_atom": 124, "magnetic_order": "none"}, "notes_on_the_results": {"notes": ["Within 1.5 eV of the Fermi level the density of states, per eV and atom and averaged over about 0.1 eV, is highest (1.51) at −0.70 eV. It stays above half of that from −0.88 to −0.53 eV. Within 1.5 eV of the Fermi level it is lowest (0.15) at the lower end of that range."]}, "run_times": {"this_property": ["Our DFT code, r²SCAN single point with density of states (12 atoms, 363 k-points, 1,323-point k-mesh for the density of states): 35 s on 16 vCPUs (Intel Xeon)."]}}